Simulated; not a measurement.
{"series": "Guests put into the same voids of amorphous Ti₃₈B₂₅N₃₇, in which only the guest changes", "guest": "Al", "host": "amorphous Ti₃₈B₂₅N₃₇", "what": "One extra Al atom, put in turn into each cell's roomiest void and the roomiest that lies 4.5 Å or more from that, and the lowest way that was found out of the place in which it comes to rest. That can be the site of a host atom, which it has pushed away. These are single hops, often uphill or with neighbours moving too, and not a path across the film.", "method": "Plane-wave PAW DFT in our DFT code, in neutral cells at the host's own lattice, with a Gaussian smearing of 0.1 eV and no vibrational terms. r²SCAN relaxed the atoms to about 0.025 eV/Å, and ran climbing-image elastic bands to 0.06, at the one k-point (¼, ¼, ¼) and without the program's default test that a top has only one unstable direction. Its energies are single points with a search for lower electronic states, on a shifted 2×2×2 mesh, with a smooth cutoff centred on 510 eV, and are extrapolated to no smearing. PBEsol and RPBE have the same structures, scaled to the host's volume in that functional, with no relaxation or search of their own, so a very low barrier can come out negative. They start from r²SCAN's state, or for a foreign guest from V to Ni afresh, with a moment on it.", "search": "The learned potential PET-MAD-S 1.6 let the guest fall, up to six times, to any lower state that it found within 2 Å or behind a barrier under 0.3 eV. It then pulled it in up to 16 directions until it rested in a well 2 Å or more away, and relaxed up to six of those paths. r²SCAN ran up to four of the lowest. From r²SCAN's start, another learned potential then made bands to up to 32 points around the guest, and r²SCAN ran up to three of the lowest. Where r²SCAN met a lower start, both searches proposed again from there, for up to six rounds in all. r²SCAN's lowest band from the last start that moves the guest 1.8 Å or more is given, with any that ends in a well preferred. In 1 of the voids a like guest's result pointed to a much lower path or site, so its path, or its whole structure with this guest in its place, was tried too, with more rounds from any lower start. ", "definitions": "The solution energy is the cell's with the guest, less the host's and that of an atom of the guest's element. Where the host relaxed to a lower state once the guest was taken out, that state is the reference (host_settled_by_eV). The barrier is the path's top over its start, and the top over the element is the sum of those two. Any settling of the glass along the path counts in its top and end. Where the guest's resting place includes the chief moves of a still lower state, which the same cell reached once a guest was taken out in another run, that one is the reference (host_settled_in_another_run_by_eV). An element's reference is its crystal, relaxed in each functional: face-centred cubic Al. A rate is (kT/h) exp(−barrier/kT), with that prefactor assumed, for a guest that is already at the start. It ignores the hop back, and so is no rate of diffusion. Neighbours lie within 0.45 Å of the sum of the two covalent radii. Charges and volumes are Bader's, and are null where the program warned of unstable basins at or beside the guest, and for Be, whose charges proved erratic. Moments are Hirshfeld's, and in a host that is otherwise no magnet a small one on the cell alone may be an artefact. atoms_near lists those within 3.6 Å of the guest, by their x, y and z from it in Å. band is at the one k-point, and gives each image's distance of the guest from its start in Å, and its energy in eV. Of the other bands, an unfinished one was usually stopped as too high, so its top is no saddle, and one to no well ends under 0.05 eV below its top. band's_warnings are the program's own codes. estimated_change_at_a_relaxed_volume_eV comes from the pressures and the bulk modulus, and isn't included in any value.", "lab_check": "This missed its check. It rests on three loose measurements of Cu's activation energy, with a mark of 25% on average. The last probably includes the energy of solution, and our mean top over the element is 58% under it. We found no value that we could use for amorphous Ta–N, Ta–Si–N, Ti–Si–N, W–N or a carbide. In 32 scored cases in metallic glasses the same barrier was on average 53% off, and too low in all. So these single hops' barriers and rates shouldn't be taken for those of long-range diffusion. No solution energy was checked.", "known_errors": "Sites differ, so in nitrides and carbides a case's mean solution energy has a standard error of about 0.24 eV (34% of its typical size), and its mean barrier one of 0.23 eV (18%). In other hosts those are 0.16 eV (26%) and 0.18 eV (16%). A missed path leaves a barrier too high, and a missed site leaves a solution energy too high and usually its barrier too low. A settling of the glass that no run exposed counts as binding, and leaves a solution energy too low. The later rounds of the search lowered the first round's top by over 0.1 eV in 161 of 791 voids. In 5% of hops the motion across the top is chiefly the host's, so the barrier of the guest's own step may differ. In 15 cases, a search twice as hard from another seed moved 90 solution energies by a mean of 0.24 eV (31% of their mean size): 22 down and 14 up by over 0.1 eV, and at worst by 2.0. It moved 88 barriers by a mean of 0.29 eV (22% of their mean size): 22 down and 24 up by over 0.1 eV, and at worst by 2.5. It moved those 15 cases' mean barriers by a mean of 0.16 eV (12% of their mean size). Going from the one k-point to the mesh moved 1309 barriers of voids and vacancies by a mean of 0.05 eV (5% of their mean size), and a 3×3×3 mesh then moved 16 voids' barriers by a mean of 0.02 eV (1% of their mean size). VASP's r²SCAN, on the same structures, differed from 23 barriers by a mean of 0.005 eV (0.5% of their mean size). The test of a top's order left 13 voids' barriers unchanged, 12 of them in metallic glasses. Three more, in trial cells of nitrides, gave no comparison, as the repeat found a lower start. No larger cell was tried.", "the_host": {"cells": "3 periodic cells with no surface, chosen from four or five for a low energy and no strong Bragg peak, though so small a cell can be partly ordered or demixed. Learned potentials quenched them from the melt (NEP89, under 1 GPa, at about 7 and 8 K/ps; PET-MAD-S 1.6 at about 300 K/ps), with springs to keep hot anions from pairing. The learned PET-MAD-S 1.6 annealed each briefly and kept whichever of 400 or more local disturbances, swaps of unlike atoms among them, lowered it, and r²SCAN relaxed it to about zero stress. Such a glass can still settle further, and a deposited film can be more porous, less pure or crystalline.", "atoms_in_a_cell": {"B": 30, "N": 45, "Ti": 45}, "in_r²SCAN_without_spin": {"density_g_cm3": 4.27, "one_cell's_rough_bulk_modulus_GPa": 180, "states_at_the_Fermi_level_per_eV_and_atom": 0.31, "mean_Bader_charges_e": {"B": 0.27, "N": -1.88, "Ti": 1.7}}}, "over_the_voids": {"solution_energy_eV": {"count": 6, "mean": {"r²SCAN": 0.04, "PBEsol": -0.32, "RPBE": 0.18}, "r²SCAN's_range": [-0.88], "r²SCAN's_standard_error": 0.33, "methods'_agreement_beyond_0.05_eV": {"on_each_member's_sign": {"agree": 6, "disagree": 0}, "on_each_pair's_order": {"agree": 14, "disagree": 0, "too_close_to_tell": 1}}}, "barrier_eV": {"count": 6, "mean": {"r²SCAN": 1.56, "PBEsol": 1.61, "RPBE": 1.45}, "r²SCAN's_range": [0.63, 2.62], "r²SCAN's_standard_error": 0.35, "methods'_agreement_beyond_0.05_eV": {"on_each_member's_sign": {"agree": 6, "disagree": 0}, "on_each_pair's_order": {"agree": 14, "disagree": 0, "too_close_to_tell": 1}}}, "top_over_the_element_eV": {"count": 6, "mean": {"r²SCAN": 1.6, "PBEsol": 1.29, "RPBE": 1.62}, "r²SCAN's_range": [1.09], "r²SCAN's_standard_error": 0.16, "methods'_agreement_beyond_0.05_eV": {"on_each_member's_sign": {"agree": 6, "disagree": 0}, "on_each_pair's_order": {"agree": 14, "disagree": 1}}}}, "voids": [{"cell": 1, "solution_energy_eV": {"r²SCAN": 0.59, "PBEsol": 0.08, "RPBE": 0.75}, "barrier_eV": {"r²SCAN": 0.63, "PBEsol": 0.86, "RPBE": 0.54}, "top_over_the_element_eV": {"r²SCAN": 1.22, "PBEsol": 0.94, "RPBE": 1.28}, "end_over_start_eV": {"r²SCAN": 0.54, "RPBE": 0.42}, "log10_of_the_hop's_rate_per_s": {"100 °C": {"r²SCAN": 4.4, "PBEsol": 1.3, "RPBE": 5.7, "spread": 4.4}, "400 °C": {"r²SCAN": 8.4, "PBEsol": 6.7, "RPBE": 9.1, "spread": 2.4}}, "in_r²SCAN": {"start's_distance_from_the_void_Å": 0.7, "at_the_start": {"neighbours": {"B": {"count": 1, "shortest_Å": 2.33, "mean_Å": 2.33}, "N": {"count": 4, "shortest_Å": 1.9, "mean_Å": 2.03}, "Ti": {"count": 7, "shortest_Å": 2.59, "mean_Å": 2.94}}, "charge_e": 2.14, "volume_Å³": 6.2, "moment_μB": 0.0, "atoms_near": "N -0.91 -1.67 0.00; N -1.79 0.95 -0.28; N 1.07 1.78 0.26; N 1.62 -1.12 0.72; B -0.97 -1.52 1.48; Ti -0.62 2.32 -0.96; B -1.03 -0.07 2.51; Ti 2.55 0.59 0.75; Ti -2.72 -0.35 0.78; Ti 1.03 -0.97 2.68; Ti -0.50 -2.32 -1.91; N 1.20 -1.27 -2.59; Ti 0.03 0.32 -3.14; Ti 0.59 -3.00 0.79; N -1.59 -0.91 -2.70; Ti 0.64 2.24 2.32; B 1.45 3.14 -0.29; N 1.99 0.74 2.78; Ti 2.92 -1.84 -0.66; Ti -2.75 0.54 -2.18"}, "host_atoms_displaced_over_1_Å_at_the_start": {}, "rise_in_the_cell's_pressure_on_insertion_GPa": 0.05, "estimated_change_at_a_relaxed_volume_eV": {"solution_energy": 0.0, "barrier": -0.04}, "at_the_top": {"neighbours": {"N": {"count": 3, "shortest_Å": 1.81, "mean_Å": 1.82}, "Ti": {"count": 5, "shortest_Å": 2.54, "mean_Å": 2.65}}, "charge_e": 2.07, "volume_Å³": 6.3, "moment_μB": 0.0}, "moving_most_across_the_top": "the guest", "at_the_end": {"neighbours": {"B": {"count": 1, "shortest_Å": 2.19, "mean_Å": 2.19}, "N": {"count": 3, "shortest_Å": 1.78, "mean_Å": 1.84}, "Ti": {"count": 6, "shortest_Å": 2.4, "mean_Å": 2.83}}, "charge_e": 2.4, "volume_Å³": 3.9, "moment_μB": 0.0}, "jump_Å": 2.27, "neighbours_left_behind": 6, "other_atoms_that_moved_over_1_Å": ["Ti 1.3"], "band": [[0.0, 0.0], [0.4, 0.22], [1.0, 0.42], [1.3, 0.48], [1.4, 0.54], [1.8, 0.62], [2.3, 0.52]], "other_bands'_tops_eV": ["0.62", "1.00 (unfinished)", "1.00 (unfinished)", "1.45 (unfinished)"], "moved_with_spin": false, "rise_in_the_cell's_pressure_from_start_to_top_GPa": 1.19}}, {"cell": 1, "solution_energy_eV": {"r²SCAN": -0.88, "PBEsol": -1.25, "RPBE": -0.63}, "barrier_eV": {"r²SCAN": 2.57, "PBEsol": 2.4, "RPBE": 2.32}, "top_over_the_element_eV": {"r²SCAN": 1.69, "PBEsol": 1.15, "RPBE": 1.69}, "end_over_start_eV": {"PBEsol": 1.26, "RPBE": 1.12}, "log10_of_the_hop's_rate_per_s": {"100 °C": {"r²SCAN": -21.9, "PBEsol": -19.5, "RPBE": -18.4, "spread": 3.5}, "400 °C": {"r²SCAN": -6.1, "PBEsol": -4.8, "RPBE": -4.2, "spread": 1.9}}, "in_r²SCAN": {"start's_distance_from_the_void_Å": 3.1, "at_the_start": {"neighbours": {"B": {"count": 2, "shortest_Å": 2.34, "mean_Å": 2.35}, "N": {"count": 4, "shortest_Å": 1.89, "mean_Å": 1.91}, "Ti": {"count": 5, "shortest_Å": 2.78, "mean_Å": 2.98}}, "charge_e": 2.51, "volume_Å³": 3.7, "moment_μB": 0.0, "cell's_moment_μB": 0.7, "atoms_near": "N 0.25 0.25 -1.85; N -0.17 1.85 0.33; N -1.53 -0.55 0.98; N 1.65 -1.06 0.17; B 1.29 -1.19 1.55; B -1.56 -1.76 0.08; Ti 1.82 -1.08 -1.81; Ti -1.03 2.16 -1.46; B 0.88 2.80 -0.09; B 0.95 -0.01 2.85; Ti 0.61 -2.99 0.16; Ti -2.76 1.10 0.92; Ti -0.63 -1.85 2.48; N -2.87 0.94 -0.99; Ti -1.13 -2.31 -2.12; N 0.78 1.46 2.90; Ti -0.32 2.87 2.11"}, "host_atoms_displaced_over_1_Å_at_the_start": {"B": 2, "N": 3, "Ti": 1}, "rise_in_the_cell's_pressure_on_insertion_GPa": -0.67, "estimated_change_at_a_relaxed_volume_eV": {"solution_energy": -0.01, "barrier": 0.01}, "at_the_top": {"neighbours": {"B": {"count": 1, "shortest_Å": 2.4, "mean_Å": 2.4}, "N": {"count": 1, "shortest_Å": 1.83, "mean_Å": 1.83}, "Ti": {"count": 3, "shortest_Å": 2.6, "mean_Å": 2.66}}, "charge_e": 1.04, "volume_Å³": 13.3, "moment_μB": 0.0, "atoms_near": "N -0.37 -1.79 0.08; B -0.95 -1.70 1.41; N -1.69 -0.15 -1.96; Ti 0.60 1.59 -1.97; Ti -0.41 -1.68 -2.00; B -1.32 2.39 -0.08; Ti 0.59 1.64 2.11; N 1.89 -0.04 2.22; N -2.51 1.59 0.35; B -1.22 -0.52 2.72; B 1.75 -0.34 -2.49; N -0.55 2.97 1.00; B 2.79 0.88 -1.47; N -1.42 0.95 2.80; N 2.69 -1.99 -0.26; N -1.25 2.74 -1.54; Ti -2.98 1.38 -1.44"}, "moving_most_across_the_top": "the guest", "at_the_end": {"neighbours": {"B": {"count": 1, "shortest_Å": 2.32, "mean_Å": 2.32}, "N": {"count": 3, "shortest_Å": 1.97, "mean_Å": 2.07}, "Ti": {"count": 7, "shortest_Å": 2.72, "mean_Å": 2.99}}, "charge_e": 1.96, "volume_Å³": 7.7, "moment_μB": 0.0}, "jump_Å": 3.51, "neighbours_left_behind": 9, "other_atoms_that_moved_over_1_Å": [], "band": [[0.0, 0.0], [0.2, 0.25], [0.6, 0.97], [1.2, 1.16], [1.7, 2.02], [2.2, 2.53], [3.0, 1.83], [3.5, 1.23], [3.5, 1.09]], "other_bands'_tops_eV": ["2.53", "2.53", "2.63", "2.65", "2.79 (unfinished)"], "moved_with_spin": false, "rise_in_the_cell's_pressure_from_start_to_top_GPa": 0.3}}, {"cell": 2, "doubts": ["Some of these results are doubtful; see the notes after them."], "solution_energy_eV": {"r²SCAN": 0.75, "PBEsol": 0.37, "RPBE": 0.78}, "barrier_eV": {"r²SCAN": 0.84, "PBEsol": 1.07, "RPBE": 0.77}, "top_over_the_element_eV": {"r²SCAN": 1.6, "PBEsol": 1.44, "RPBE": 1.55}, "end_over_start_eV": {"r²SCAN": 0.6, "PBEsol": 0.68, "RPBE": 0.7}, "log10_of_the_hop's_rate_per_s": {"100 °C": {"r²SCAN": 1.5, "PBEsol": -1.5, "RPBE": 2.5, "spread": 4.0}, "400 °C": {"r²SCAN": 6.8, "PBEsol": 5.2, "RPBE": 7.4, "spread": 2.2}}, "in_r²SCAN": {"start's_distance_from_the_void_Å": 0.4, "at_the_start": {"neighbours": {"N": {"count": 4, "shortest_Å": 1.93, "mean_Å": 2.06}, "Ti": {"count": 8, "shortest_Å": 2.68, "mean_Å": 2.95}}, "charge_e": 1.75, "volume_Å³": 7.8, "moment_μB": 0.0, "atoms_near": "N -1.34 0.13 -1.39; N 0.52 -1.89 0.19; N 1.55 0.37 -1.29; N 1.42 -0.02 1.79; Ti 1.74 -1.60 -1.27; Ti 0.54 1.76 2.01; Ti -0.66 2.69 -0.43; B -1.21 -1.07 -2.30; N -2.19 -1.03 1.43; Ti 2.74 0.77 0.44; Ti -0.87 -2.54 1.39; N 0.05 -1.79 -2.45; Ti 0.40 0.49 -2.98; N 1.27 2.73 0.55; Ti -2.95 -1.15 -0.51; N -1.09 0.69 2.96; Ti 2.09 -1.92 1.56; B -1.61 -0.65 2.74; Ti -2.86 0.90 1.47; B 2.80 0.85 -1.97; N 3.39 -1.16 0.15"}, "host_atoms_displaced_over_1_Å_at_the_start": {"N": 1}, "rise_in_the_cell's_pressure_on_insertion_GPa": 1.55, "estimated_change_at_a_relaxed_volume_eV": {"solution_energy": -0.05, "barrier": -0.05}, "at_the_top": {"neighbours": {"N": {"count": 4, "shortest_Å": 1.85, "mean_Å": 1.93}, "Ti": {"count": 5, "shortest_Å": 2.58, "mean_Å": 2.82}}, "charge_e": 2.47, "volume_Å³": 4.2, "moment_μB": 0.0}, "moving_most_across_the_top": "the guest", "at_the_end": {"neighbours": {"B": {"count": 1, "shortest_Å": 2.27, "mean_Å": 2.27}, "N": {"count": 4, "shortest_Å": 1.84, "mean_Å": 1.92}, "Ti": {"count": 8, "shortest_Å": 2.61, "mean_Å": 2.88}}, "charge_e": 2.21, "volume_Å³": 5.4, "moment_μB": 0.0}, "jump_Å": 3.33, "neighbours_left_behind": 9, "other_atoms_that_moved_over_1_Å": ["Ti 1.8", "N 1.4"], "band": [[0.0, 0.0], [0.2, 0.41], [0.3, 0.2], [0.3, 0.35], [0.3, 0.36], [0.6, 0.5], [1.3], [2.2, -0.07], [2.3, -0.31], [2.5, -0.14], [3.3, 0.41]], "band's_warnings": ["neb_end_point"], "other_bands'_tops_eV": ["0.69", "1.78", "1.88", "1.52 (to no well)", "2.05 (unfinished)", "2.06 (unfinished)", "2.06 (unfinished)", "2.36 (unfinished)"], "proposed_paths_that_gave_no_band": 1, "moved_with_spin": false, "rise_in_the_cell's_pressure_from_start_to_top_GPa": 0.6}, "notes_on_the_results": {"doubts": ["Between its ends the band dips 0.3 eV below both, so the barrier isn't that of leaving the lowest state on the way."]}}, {"cell": 2, "solution_energy_eV": {"r²SCAN": -0.42, "PBEsol": -0.8, "RPBE": -0.32}, "barrier_eV": {"r²SCAN": 1.51, "PBEsol": 1.55, "RPBE": 1.51}, "top_over_the_element_eV": {"r²SCAN": 1.09, "PBEsol": 0.75, "RPBE": 1.19}, "end_over_start_eV": {"r²SCAN": 0.97, "PBEsol": 1.02, "RPBE": 0.94}, "log10_of_the_hop's_rate_per_s": {"100 °C": {"r²SCAN": -7.5, "PBEsol": -8.0, "RPBE": -7.5, "spread": 0.5}, "400 °C": {"r²SCAN": 1.8, "PBEsol": 1.6, "RPBE": 1.8, "spread": 0.2}}, "in_r²SCAN": {"start's_distance_from_the_void_Å": 0.2, "at_the_start": {"neighbours": {"B": {"count": 1, "shortest_Å": 2.23, "mean_Å": 2.23}, "N": {"count": 4, "shortest_Å": 1.97, "mean_Å": 2.02}, "Ti": {"count": 6, "shortest_Å": 2.6, "mean_Å": 2.87}}, "charge_e": 2.33, "volume_Å³": 4.5, "moment_μB": 0.0}, "host_atoms_displaced_over_1_Å_at_the_start": {}, "rise_in_the_cell's_pressure_on_insertion_GPa": 0.86, "estimated_change_at_a_relaxed_volume_eV": {"solution_energy": -0.02, "barrier": -0.02}, "at_the_top": {"neighbours": {"B": {"count": 1, "shortest_Å": 2.21, "mean_Å": 2.21}, "N": {"count": 4, "shortest_Å": 1.92, "mean_Å": 2.05}, "Ti": {"count": 6, "shortest_Å": 2.68, "mean_Å": 2.9}}, "charge_e": 2.33, "volume_Å³": 4.6, "moment_μB": 0.0}, "moving_most_across_the_top": "Ti, 2.9 Å from the guest", "at_the_end": {"neighbours": {"B": {"count": 2, "shortest_Å": 2.21, "mean_Å": 2.3}, "N": {"count": 3, "shortest_Å": 1.95, "mean_Å": 2.05}, "Ti": {"count": 6, "shortest_Å": 2.66, "mean_Å": 2.9}}, "charge_e": 2.33, "volume_Å³": 4.6, "moment_μB": 0.0}, "jump_Å": 2.68, "neighbours_left_behind": 7, "other_atoms_that_moved_over_1_Å": ["Ti 2.4"], "band": [[0.0, 0.0], [0.1, 1.0], [0.1, 1.6], [0.4, 1.26], [0.9, 1.09], [0.8, 1.01], [1.3, 1.14], [2.0, 1.04], [2.7, 0.87]], "other_bands'_tops_eV": ["1.60", "2.69 (unfinished)", "2.92 (unfinished)", "3.12 (unfinished)", "3.47 (unfinished)"], "moved_with_spin": false, "rise_in_the_cell's_pressure_from_start_to_top_GPa": 0.43}}, {"cell": 3, "doubts": ["Some of these results are doubtful; see the notes after them."], "solution_energy_eV": {"r²SCAN": -0.77, "PBEsol": -0.94, "RPBE": -0.57}, "barrier_eV": {"r²SCAN": 2.62, "PBEsol": 2.54, "RPBE": 2.36}, "top_over_the_element_eV": {"r²SCAN": 1.85, "PBEsol": 1.6, "RPBE": 1.78}, "end_over_start_eV": {"r²SCAN": 2.65, "PBEsol": 2.54, "RPBE": 2.33}, "log10_of_the_hop's_rate_per_s": {"100 °C": {"r²SCAN": -22.5, "PBEsol": -21.4, "RPBE": -18.9, "spread": 3.6}, "400 °C": {"r²SCAN": -6.5, "PBEsol": -5.9, "RPBE": -4.5, "spread": 2.0}}, "in_r²SCAN": {"start's_distance_from_the_void_Å": 0.1, "at_the_start": {"neighbours": {"B": {"count": 4, "shortest_Å": 2.25, "mean_Å": 2.33}, "N": {"count": 4, "shortest_Å": 1.88, "mean_Å": 1.98}, "Ti": {"count": 7, "shortest_Å": 2.82, "mean_Å": 2.91}}, "charge_e": 2.49, "volume_Å³": 3.5, "moment_μB": 0.0, "atoms_near": "N 0.81 -1.59 -0.56; N 0.26 1.70 -0.80; N 1.57 0.24 1.16; N -2.14 0.39 0.18; B 0.55 0.05 2.18; B -0.23 0.96 -2.04; B -0.68 -1.20 1.87; B -2.10 -0.99 0.83; Ti 0.30 -1.32 -2.47; Ti 1.55 -1.95 1.33; Ti -1.57 2.36 -0.21; Ti 2.08 1.97 0.28; Ti -2.28 -0.16 -1.83; Ti -0.85 -2.83 0.07; N -0.60 2.40 1.70; Ti -1.80 0.92 2.34; N -1.50 -2.08 -1.87; B 1.93 -2.41 -0.99; N 2.58 1.29 -1.54"}, "host_atoms_displaced_over_1_Å_at_the_start": {}, "rise_in_the_cell's_pressure_on_insertion_GPa": 1.19, "estimated_change_at_a_relaxed_volume_eV": {"solution_energy": -0.03, "barrier": -0.12}, "at_the_top": {"neighbours": {"B": {"count": 2, "shortest_Å": 2.09, "mean_Å": 2.19}, "N": {"count": 2, "shortest_Å": 1.88, "mean_Å": 2.09}, "Ti": {"count": 5, "shortest_Å": 2.59, "mean_Å": 2.74}}, "charge_e": 1.43, "volume_Å³": 9.3, "moment_μB": 0.0, "cell's_moment_μB": 0.8, "atoms_near": "N 1.60 0.04 -0.99; B -1.35 -1.47 -0.64; B 1.90 1.26 -0.09; N -0.99 1.95 -0.71; Ti -2.49 0.71 -0.09; Ti -0.24 2.05 1.66; Ti 1.10 -2.16 -1.09; Ti 1.19 -0.91 2.39; Ti 1.17 1.71 -2.16; B -0.78 -3.04 -0.07; B -0.15 3.16 -0.56; N 0.70 0.77 3.11; Ti 3.25 -0.62 0.23; B -2.62 -0.61 1.98; B -2.72 -1.22 -1.63; B 2.11 -2.60 0.96; N 0.40 -1.82 -2.95; B -2.37 1.05 2.37; N -2.27 2.23 1.56; N -0.34 1.30 -3.29; B 0.66 -3.43 0.82"}, "moving_most_across_the_top": "Ti, 2.8 Å from the guest", "at_the_end": {"neighbours": {"B": {"count": 2, "shortest_Å": 2.08, "mean_Å": 2.2}, "N": {"count": 1, "shortest_Å": 1.91, "mean_Å": 1.91}, "Ti": {"count": 4, "shortest_Å": 2.64, "mean_Å": 2.68}}, "charge_e": 1.25, "volume_Å³": 10.3, "moment_μB": 0.0}, "jump_Å": 2.79, "neighbours_left_behind": 10, "other_atoms_that_moved_over_1_Å": ["B 2.3", "Ti 1.9"], "band": [[0.0, 0.0], [0.2, 0.73], [0.4, 0.79], [1.0, 1.2], [2.1, 2.26], [2.5, 2.6], [2.8, 2.55]], "other_bands'_tops_eV": ["2.96", "2.95 (unfinished)", "3.06 (unfinished)", "3.92 (unfinished)", "4.11 (unfinished)"], "moved_with_spin": false, "rise_in_the_cell's_pressure_from_start_to_top_GPa": 1.43}, "notes_on_the_results": {"doubts": ["The end lies under 0.05 eV below the top, on the band or in the single points, so the guest may fall straight back."]}}, {"cell": 3, "doubts": ["Some of these results are doubtful; see the notes after them."], "solution_energy_eV": {"PBEsol": 0.63, "RPBE": 1.06}, "barrier_eV": {"PBEsol": 1.24, "RPBE": 1.2}, "top_over_the_element_eV": {"PBEsol": 1.86, "RPBE": 2.26}, "end_over_start_eV": {"PBEsol": 0.87, "RPBE": 0.75}, "log10_of_the_hop's_rate_per_s": {"100 °C": {"r²SCAN": -3.1, "PBEsol": -3.8, "RPBE": -3.3, "spread": 0.7}, "400 °C": {"r²SCAN": 4.3, "PBEsol": 3.9, "RPBE": 4.2, "spread": 0.4}}, "host_settled_in_another_run_by_eV": {"r²SCAN": 0.17}, "in_r²SCAN": {"start's_distance_from_the_void_Å": 1.1, "at_the_start": {"neighbours": {"B": {"count": 3, "shortest_Å": 2.2, "mean_Å": 2.27}, "N": {"count": 4, "shortest_Å": 1.87, "mean_Å": 1.98}, "Ti": {"count": 5, "shortest_Å": 2.62, "mean_Å": 3.0}}, "charge_e": 2.42, "volume_Å³": 4.0, "moment_μB": 0.0, "atoms_near": "N 1.41 1.22 -0.04; N -0.90 -1.45 0.86; N -1.42 0.99 0.85; B -0.88 -0.59 -1.92; N 1.71 -1.03 -0.92; B -2.03 -0.35 1.02; B 1.98 0.40 -1.12; Ti -2.15 1.04 -1.10; Ti 1.45 -2.44 0.44; B -0.47 -1.79 2.24; B -0.64 0.72 -2.93; Ti -1.87 -2.31 -0.85; N -0.75 2.06 -2.30; N -0.69 -1.93 -2.45; Ti 2.32 1.34 1.74; Ti 1.00 2.89 -1.09; Ti -0.76 1.35 2.94; Ti 1.30 -0.79 -2.98; N 0.62 2.63 2.11; N -0.59 -0.76 3.32; B -0.55 3.14 1.34"}, "host_atoms_displaced_over_1_Å_at_the_start": {"B": 1, "Ti": 1}, "rise_in_the_cell's_pressure_on_insertion_GPa": 0.84, "estimated_change_at_a_relaxed_volume_eV": {"solution_energy": -0.01, "barrier": 0.0}, "at_the_top": {"neighbours": {"B": {"count": 2, "shortest_Å": 2.36, "mean_Å": 2.42}, "N": {"count": 5, "shortest_Å": 1.86, "mean_Å": 2.04}, "Ti": {"count": 3, "shortest_Å": 2.6, "mean_Å": 2.82}}, "charge_e": 2.47, "volume_Å³": 3.9, "moment_μB": 0.0, "atoms_near": "N 1.27 0.62 -1.21; N -1.69 0.62 -0.50; N -0.86 -1.75 -0.58; N 0.37 2.03 0.78; N -0.74 -1.05 1.84; B -2.14 -0.83 -0.53; B -0.66 -2.24 0.84; N 1.81 -0.56 1.69; Ti -1.65 0.88 1.80; Ti 2.48 0.86 0.41; B -0.73 2.60 -0.01; B 1.79 -0.08 -2.35; Ti 1.28 -2.78 -0.97; N 1.76 -1.52 -2.37; N 0.54 -3.15 0.91; Ti 0.88 2.27 -2.29; Ti -2.28 0.58 -2.40; Ti 0.99 -2.15 2.58; N -0.68 3.19 -1.32; B -3.40 -0.88 0.60"}, "moving_most_across_the_top": "Ti, 2.6 Å from the guest", "at_the_end": {"neighbours": {"N": {"count": 5, "shortest_Å": 1.87, "mean_Å": 2.02}, "Ti": {"count": 2, "shortest_Å": 2.57, "mean_Å": 2.6}}, "charge_e": 2.48, "volume_Å³": 3.9, "moment_μB": 0.0}, "jump_Å": 1.95, "neighbours_left_behind": 9, "other_atoms_that_moved_over_1_Å": ["Ti 1.2"], "band": [[0.0, 0.0], [0.0, 0.05], [0.1, 0.28], [0.6, 0.73], [1.2, 0.8], [1.3, 1.02], [1.4, 1.25], [1.5, 0.9], [1.9, 0.84]], "other_bands'_tops_eV": ["1.83 (unfinished)", "1.87 (unfinished)", "2.22 (unfinished)"], "moved_with_spin": false, "rise_in_the_cell's_pressure_from_start_to_top_GPa": -0.06}, "notes_on_the_results": {"doubts": ["The motion across the top is chiefly that of other atoms, so the barrier of the hopping atom's own step may differ."]}}], "run_times": ["a search for paths on the learned potential PET-MAD-S 1.6 (121 atoms): 7,056 s on 16 vCPUs (AMD EPYC).", "r²SCAN relaxations and elastic bands in our DFT code, for a guest in a void, 17 runs (121 atoms): 29 to 111 s each on one H200.", "searches for saddles and their ends with a learned potential, and not DFT, 8 runs (121 atoms): 78 to 200 s each on one shared H100.", "searches for lower electronic states, and single points in r²SCAN, PBEsol and RPBE, in our DFT code, 7 runs (120 to 121 atoms): 26 to 88 s each on one H200.", "a search for paths on the learned potential PET-MAD-S 1.6, 3 runs (121 atoms): 2,081 to 3,133 s each on 4 vCPUs (AMD EPYC).", "r²SCAN relaxations and elastic bands in our DFT code, for a guest in a void, 3 runs (121 atoms): 29 to 96 s each on one H100.", "searches for lower electronic states, and single points in r²SCAN, PBEsol and RPBE, in our DFT code, 2 runs (120 to 121 atoms): 36 to 93 s each on one H100.", "r²SCAN relaxation of an element's crystal in our DFT code (1 atoms): 6 s on 8 vCPUs (AMD EPYC).", "PBEsol relaxation of an element's crystal in our DFT code (1 atoms): 5 s on 8 vCPUs (AMD EPYC).", "RPBE relaxation of an element's crystal in our DFT code (1 atoms): 6 s on 8 vCPUs (AMD EPYC)."]}